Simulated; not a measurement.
{"material": "amorphous SiO₂/largely crystalline HfO₂ with an oxide layer of 75% Dy and 25% Ge", "family": "dipole layers between amorphous silica and largely crystalline hafnia", "design": {"dopant": "Ge", "codopant": "Dy", "share": 75}, "added_cations_1e14_per_cm2": {"Dy": 5.44, "Ge": 1.81}, "method": "Learned potentials made this structure. NEP89 quenched the two films, and PET-MAD relaxed them, and then, with every mass set to 25 u, melted the middle of the stack at 5000 K, held it at 3200 K for 4.5 ps, cooled it to 1400 K in 9 ps and then to 100 K, and relaxed it. r²SCAN in our DFT code at 500 eV (PAW, Γ point, dipole correction) then relaxed it for up to 12 steps, towards 0.12 eV/Å. Atoms tagged 0 stayed where the potentials put them, and those tagged 2 moved as one body. The undoped stacks' and crystalline oxides' values were calculated beforehand in our DFT code, with the same PAW files. A threshold shift is the vacuum step of a blank, which is the same stack with a layer of HfO₂, less this stack's. The learned potential is poor for open 4f shells, so it melted Y in place of Dy, and only the DFT relaxation tells the two apart. There Dy is trivalent, with its 4f electrons held in the core, so their levels are left out of the gap.", "check_against_measurements": "This method missed its check: for six elements, differences between mean shifts were 0.32 V off, where 0.25 was allowed and predicting no change gives 0.44. That supports a large change's direction, and not its size. The other quantities are unchecked. Measured with Dy alone, in other stacks: about −0.25 V from a 1 nm cap, of which an unknown share reached the interface (Van Elshocht et al., Journal of Vacuum Science and Technology B 27, 209, 2009). No measured shift was compared for Ge.", "limits": "There is no silicon channel, gate metal or fixed charge, and the layer was put at the interface by hand. The potentials have no explicit long-range electrostatics. PET-MAD's energies favour large dipoles more than r²SCAN's do, so it probably exaggerates differences between layers. The slab's free faces can set its gap. The melt's height is fixed by an assumed volume for each oxide, which the added thickness mostly repeats.", "note": "This is one small glass. Its step scatters from glass to glass by 0.6 to 1.2 V, depending on the layer, so only the mean of many is a prediction. A state's shares are as our DFT code divides it among the atoms, and another division would give other shares.", "caution": "Some of these results are doubtful; see the notes after them.", "zero_of_the_shifts": "The blank only adds HfO₂ to HfO₂, which should shift nothing, yet its vacuum step lies 0.26 ± 0.05 V from that of the stack with no layer, for an unknown cause. So the zero of these shifts is unsure by about that much, and those from the blank were mostly more negative than the measured ones.", "threshold_shift_of_all_cells_V": {"mean": -0.312, "standard_error": 0.073, "cells": 125, "mean_from_the_stack_with_no_layer": -0.043}, "r2SCAN": {"vacuum_step_hafnia_less_silica_eV": -1.49, "slab_gap_eV": 4.307, "highest_filled_state_shares": {"O": 0.95, "Si": 0.0, "Hf": 0.04, "Dy": 0.01, "Ge": 0.0}, "lowest_empty_state_shares": {"O": 0.39, "Si": 0.0, "Hf": 0.61, "Dy": 0.0, "Ge": 0.0}, "threshold_shift_V": -0.135, "largest_force_left_eV_per_angstrom": 0.11, "dopants": {"Dy": {"effective_coordination_number": 5.23, "oxygen_bond_angstrom": 2.257, "share_of_its_oxygens_on_Si": 0.52, "share_of_its_oxygens_on_Hf": 0.48}, "Ge": {"effective_coordination_number": 3.98, "oxygen_bond_angstrom": 1.755, "share_of_its_oxygens_on_Si": 0.0, "share_of_its_oxygens_on_Hf": 0.71}}, "Si_O_Si_bridges": 42, "oxygens_on_one_Si": 12, "O_O_bonds": 0}, "structure_from_the_learned_potentials": {"cell_angstrom": [10.5, 10.5, 29.0], "elements": "O Si O O O O O O O O O O O Si Si Si O O Si Si O O O O Si Si O Si Si O Si O Si O O O O Si O Si Si O O O Si O O O O O Si O O O O O O O Si O Si O Si O O Si Si Si Si O O O O Hf O O O Hf O O O Hf O O Hf O O Hf Hf O O Hf O O O O Hf O O O O Hf Hf O Hf O Hf Hf O Hf O O O Hf O O Hf O O Hf O O O Hf Hf O Hf O O O O Hf Hf O O Hf O O O O O Hf O O Dy Dy Dy O Dy O O O O O O O Ge O Ge O O Dy Dy O O", "tags": "100110001110111100110010000011100110110001111101011010011110000111001100121121222111221122211111122121222221211212221121221121112212211221112221111111111111111111111", "positions_angstrom": [[8.562, 1.593, 15.493], [8.002, 7.991, 6.016], [7.133, 3.147, 7.387], [7.702, 6.858, 9.536], [1.028, 4.708, 10.158], [8.863, 3.274, 5.48], [6.727, 7.056, 5.63], [1.797, 2.548, 8.466], [9.78, 7.011, 13.156], [4.194, 5.413, 12.63], [2.526, 6.584, 11.084], [3.029, 1.208, 6.552], [0.979, 9.565, 11.622], [5.458, 9.671, 12.043], [0.618, 3.569, 11.275], [2.861, 6.346, 12.669], [7.755, 9.486, 5.355], [6.931, 1.698, 5.13], [4.79, 4.615, 11.313], [4.186, 8.5, 14.486], [6.109, 5.636, 7.762], [7.339, 0.576, 7.491], [10.381, 2.41, 10.429], [2.779, 5.827, 8.368], [5.842, 5.8, 6.175], [6.678, 1.872, 8.258], [9.803, 2.257, 7.935], [6.895, 0.259, 5.932], [3.861, 8.815, 9.408], [1.568, 5.68, 13.436], [10.414, 5.534, 13.329], [10.271, 7.116, 8.148], [10.006, 3.238, 6.617], [4.566, 9.767, 13.468], [5.295, 3.155, 11.749], [5.298, 10.439, 5.934], [5.91, 5.447, 10.507], [6.582, 2.139, 11.473], [10.113, 4.796, 7.062], [2.876, 5.554, 6.768], [8.895, 7.682, 8.806], [6.961, 2.058, 9.859], [7.69, 2.546, 12.526], [4.329, 9.455, 10.854], [9.157, 0.142, 15.735], [1.811, 2.886, 12.092], [8.03, 8.326, 7.601], [3.596, 4.347, 10.272], [1.516, 6.285, 6.183], [6.641, 8.649, 12.227], [0.772, 9.344, 10.047], [4.183, 9.732, 8.1], [5.813, 0.744, 11.862], [0.881, 2.665, 5.968], [4.234, 6.1, 6.045], [9.755, 8.649, 9.849], [2.995, 7.719, 13.569], [2.215, 8.68, 9.444], [2.446, 5.412, 9.897], [3.01, 3.944, 6.575], [10.464, 6.344, 6.724], [6.355, 4.455, 5.36], [4.367, 0.51, 7.138], [10.056, 4.381, 12.24], [0.656, 0.239, 9.177], [6.139, 6.421, 9.221], [2.219, 2.569, 6.886], [7.271, 3.165, 5.774], [0.416, 1.818, 9.027], [4.92, 7.537, 9.234], [9.401, 7.14, 5.718], [5.075, 1.674, 8.04], [7.442, 1.955, 20.269], [9.225, 10.016, 23.442], [3.844, 9.755, 19.771], [0.497, 1.909, 20.258], [5.724, 8.553, 22.048], [9.401, 5.973, 19.618], [2.225, 0.776, 21.862], [2.225, 3.301, 22.05], [7.475, 0.81, 23.817], [7.43, 8.313, 18.024], [3.701, 9.026, 15.952], [5.627, 6.765, 17.943], [7.474, 7.434, 22.338], [3.973, 6.061, 23.809], [5.648, 9.327, 18.13], [7.304, 3.101, 18.296], [2.225, 10.018, 23.443], [3.976, 8.868, 23.869], [9.223, 0.77, 21.859], [5.794, 0.303, 19.656], [0.249, 0.15, 16.269], [10.086, 4.964, 17.867], [2.649, 4.092, 19.104], [7.431, 7.224, 20.038], [6.114, 5.839, 15.881], [3.975, 0.81, 23.813], [2.225, 8.551, 22.051], [6.069, 1.545, 18.194], [5.725, 6.027, 21.856], [2.081, 5.955, 19.79], [3.974, 2.186, 22.342], [9.224, 3.296, 22.053], [5.725, 4.77, 23.438], [7.472, 3.62, 23.868], [3.973, 7.437, 22.34], [0.629, 3.268, 18.575], [7.474, 8.868, 23.865], [3.844, 8.335, 18.226], [3.968, 1.814, 20.094], [0.476, 3.617, 23.868], [7.707, 4.773, 19.459], [5.726, 10.019, 23.442], [9.226, 8.547, 22.05], [0.472, 6.058, 23.818], [9.132, 0.793, 19.781], [3.994, 6.947, 20.068], [9.228, 6.02, 21.857], [2.032, 0.359, 19.687], [2.219, 6.025, 21.859], [3.975, 3.62, 23.868], [1.89, 1.628, 18.182], [0.19, 8.95, 17.531], [0.474, 7.431, 22.343], [4.184, 5.069, 15.751], [5.914, 5.879, 19.731], [0.174, 9.978, 19.424], [0.475, 8.867, 23.87], [7.474, 6.061, 23.809], [7.041, 4.091, 16.552], [2.224, 4.769, 23.441], [7.474, 2.183, 22.343], [0.541, 7.188, 20.255], [5.39, 4.03, 19.045], [0.475, 2.182, 22.342], [5.724, 3.302, 22.048], [7.65, 9.906, 19.613], [4.032, 2.5, 17.123], [9.241, 2.303, 18.357], [5.727, 0.776, 21.861], [9.225, 4.768, 23.442], [0.472, 0.808, 23.814], [9.386, 7.536, 18.265], [0.586, 8.952, 13.685], [3.035, 1.329, 12.818], [0.763, 5.835, 16.311], [2.173, 9.546, 17.943], [8.175, 3.483, 14.438], [8.667, 9.79, 17.112], [9.96, 4.887, 14.745], [1.946, 0.08, 14.119], [0.612, 7.954, 15.852], [0.438, 4.635, 20.106], [7.151, 5.488, 14.235], [7.47, 7.398, 16.224], [3.994, 3.0, 18.799], [9.046, 9.603, 14.46], [3.311, 3.596, 15.916], [3.293, 2.325, 14.718], [1.676, 3.836, 16.554], [7.69, 7.71, 13.894], [2.484, 0.557, 16.154], [2.273, 6.858, 17.996], [5.415, 7.494, 14.649]]}, "structure_after_r2SCAN": {"cell_angstrom": [10.5, 10.5, 29.0], "elements": "O Si O O O O O O O O O O O Si Si Si O O Si Si O O O O Si Si O Si Si O Si O Si O O O O Si O Si Si O O O Si O O O O O Si O O O O O O O Si O Si O Si O O Si Si Si Si O O O O Hf O O O Hf O O O Hf O O Hf O O Hf Hf O O Hf O O O O Hf O O O O Hf Hf O Hf O Hf Hf O Hf O O O Hf O O Hf O O Hf O O O Hf Hf O Hf O O O O Hf Hf O O Hf O O O O O Hf O O Dy Dy Dy O Dy O O O O O O O Ge O Ge O O Dy Dy O O", "tags": "100110001110111100110010000011100110110001111101011010011110000111001100121121222111221122211111122121222221211212221121221121112212211221112221111111111111111111111", "positions_angstrom": [[8.771, 1.406, 15.272], [8.002, 7.991, 6.016], [7.133, 3.147, 7.387], [7.726, 6.835, 9.528], [1.074, 4.572, 10.151], [8.863, 3.274, 5.48], [6.727, 7.056, 5.63], [1.797, 2.548, 8.466], [9.962, 6.882, 12.777], [4.264, 5.207, 12.511], [2.613, 6.459, 10.976], [3.029, 1.208, 6.552], [1.142, 9.718, 11.436], [5.584, 9.542, 11.826], [0.697, 3.37, 11.214], [2.98, 6.174, 12.529], [7.755, 9.486, 5.355], [6.931, 1.698, 5.13], [4.87, 4.458, 11.188], [4.426, 8.253, 14.194], [6.109, 5.636, 7.762], [7.339, 0.576, 7.491], [10.407, 2.227, 10.398], [2.779, 5.827, 8.368], [5.842, 5.8, 6.175], [6.678, 1.872, 8.258], [9.803, 2.257, 7.935], [6.895, 0.259, 5.932], [3.848, 8.752, 9.346], [1.694, 5.501, 13.296], [10.524, 5.43, 13.155], [10.271, 7.116, 8.148], [10.006, 3.238, 6.617], [4.824, 9.564, 13.296], [5.442, 3.042, 11.626], [5.298, 10.439, 5.934], [5.945, 5.384, 10.438], [6.686, 2.005, 11.382], [10.113, 4.796, 7.062], [2.876, 5.554, 6.768], [8.895, 7.682, 8.806], [7.084, 2.025, 9.795], [7.848, 2.29, 12.392], [4.267, 9.424, 10.797], [9.351, -0.064, 15.413], [1.922, 2.676, 11.945], [8.03, 8.326, 7.601], [3.667, 4.196, 10.146], [1.516, 6.285, 6.183], [6.748, 8.493, 11.832], [0.813, 9.34, 9.91], [4.183, 9.732, 8.1], [5.876, 0.614, 11.636], [0.881, 2.665, 5.968], [4.234, 6.1, 6.045], [9.775, 8.666, 9.831], [3.158, 7.551, 13.368], [2.212, 8.582, 9.34], [2.491, 5.261, 9.842], [3.01, 3.944, 6.575], [10.464, 6.344, 6.724], [6.355, 4.455, 5.36], [4.367, 0.51, 7.138], [10.138, 4.145, 12.216], [0.706, 0.167, 8.947], [6.165, 6.408, 9.207], [2.219, 2.569, 6.886], [7.271, 3.165, 5.774], [0.429, 1.746, 8.957], [4.946, 7.52, 9.211], [9.401, 7.14, 5.718], [5.075, 1.674, 8.04], [7.757, 1.624, 19.723], [9.553, 9.646, 22.901], [4.15, 9.428, 19.305], [0.812, 1.547, 19.734], [6.052, 8.182, 21.508], [9.75, 5.618, 19.079], [2.553, 0.405, 21.321], [2.553, 2.93, 21.51], [7.803, 0.439, 23.277], [7.722, 7.985, 17.594], [4.022, 8.744, 15.674], [5.928, 6.431, 17.46], [7.802, 7.064, 21.798], [4.301, 5.69, 23.269], [5.96, 9.0, 17.672], [7.63, 2.734, 17.736], [2.553, 9.647, 22.903], [4.304, 8.498, 23.329], [9.551, 0.4, 21.318], [6.098, -0.025, 19.153], [0.49, -0.176, 15.767], [10.619, 4.723, 17.388], [2.98, 3.738, 18.532], [7.746, 6.853, 19.536], [6.345, 5.572, 15.434], [4.303, 0.44, 23.273], [2.553, 8.18, 21.51], [6.372, 1.204, 17.665], [6.053, 5.656, 21.316], [2.412, 5.577, 19.264], [4.302, 1.815, 21.802], [9.552, 2.925, 21.513], [6.053, 4.399, 22.898], [7.8, 3.25, 23.328], [4.301, 7.066, 21.8], [0.956, 2.922, 18.066], [7.802, 8.498, 23.324], [4.151, 8.025, 17.784], [4.292, 1.48, 19.56], [0.804, 3.247, 23.328], [8.053, 4.436, 18.853], [6.054, 9.648, 22.901], [9.554, 8.177, 21.51], [0.8, 5.688, 23.278], [9.427, 0.437, 19.241], [4.318, 6.581, 19.576], [9.556, 5.649, 21.317], [2.322, 0.004, 19.198], [2.547, 5.654, 21.319], [4.303, 3.249, 23.327], [2.21, 1.278, 17.693], [0.458, 8.641, 17.073], [0.802, 7.06, 21.803], [4.403, 4.749, 15.326], [6.245, 5.501, 19.209], [0.458, 9.623, 18.968], [0.803, 8.496, 23.329], [7.802, 5.691, 23.269], [7.29, 3.835, 16.068], [2.552, 4.398, 22.901], [7.802, 1.812, 21.803], [0.887, 6.829, 19.703], [5.721, 3.664, 18.524], [0.803, 1.812, 21.802], [6.052, 2.932, 21.507], [7.93, 9.553, 19.199], [4.341, 2.128, 16.568], [9.579, 1.996, 17.858], [6.055, 0.406, 21.321], [9.553, 4.397, 22.901], [0.8, 0.437, 23.273], [9.667, 7.22, 17.771], [0.69, 8.825, 13.47], [3.065, 0.903, 12.308], [1.372, 5.533, 15.832], [2.432, 9.2, 17.509], [8.492, 3.325, 14.146], [8.945, 9.571, 16.802], [10.098, 4.898, 14.605], [2.223, -0.248, 13.805], [0.907, 7.649, 15.414], [0.768, 4.251, 19.639], [7.389, 5.276, 13.788], [7.699, 7.176, 15.746], [4.327, 2.64, 18.241], [9.134, 9.42, 14.134], [3.62, 3.206, 15.326], [3.666, 1.935, 14.15], [1.967, 3.37, 15.945], [7.851, 7.511, 13.492], [2.849, 0.284, 15.749], [2.673, 6.505, 17.485], [5.608, 7.193, 14.24]]}, "notes_on_the_results": {"known_limit": "Where our DFT code holds a lanthanide's 4f shell in the core, it uses pslibrary's PAW files with an added f projector. That projector was set by agreement with VASP, so a repeat in VASP isn't wholly independent. "}, "run_times": ["melt and quench of 2 cells with the learned potential PET-MAD, 64 runs (165 atoms): 2,456 to 5,057 s each on 4 vCPUs (AMD EPYC, Intel Xeon).", "r²SCAN relaxation in our DFT code, 128 runs (165 atoms): 150 to 1,393 s each on 16 vCPUs (AMD EPYC, Intel Xeon).", "HSE06 single point in our DFT code, 3 runs (165 atoms): 461 to 1,679 s each on 16 vCPUs (AMD EPYC, Intel Xeon)."]}